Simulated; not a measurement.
{"material": "amorphous MgAl₂O₄", "defect": "interstitial C", "method": "These results are calculated by density functional theory, in the hybrid HSE06 unless a key names another functional. The film is modelled by 6 periodic cells, with no surface, which were chosen from 8 for a low energy and a wide gap. First the learned potential PET-MAD-S 1.6 quenched them from the melt at about 60 K/ps, with springs to keep hot anions from pairing. r²SCAN then aged each by keeping whichever of over 100 local disturbances lowered it, and r²SCAN+rVV10 relaxed it to zero stress. Plain r²SCAN then relaxed its atoms once more. Each site is a random hollow of a cell. The film only relaxes about the defect, and isn't melted or annealed with it, so an impurity that was there during growth may be bonded otherwise. The search can move the defect by a bond or more, and to another place at each charge. Our plane-wave PAW DFT code relaxed each charge at fixed volume and spin, first in r²SCAN (500 eV) from distorted starts and from the neighbouring charges' structures, and then in HSE06 (450 eV) from the best of those, at the k-point (¼, ¼, ¼), with Γ too for the band edges. Spin–orbit coupling and zero-point motion are left out. Charged cells have Kumagai and Oba's correction, and vertical levels that of Gake et al., both in our own code, with the film's dielectric constants from perturbation theory in r²SCAN, at Γ in one to three of its cells.", "known_error": "In our tests, mostly on vacancies, H and main-group guests in oxides and nitrides, a site's thermodynamic level in HSE06 moved by 0.05 eV in VASP at the same structures (root mean square), by 0.2 in a cell four times as large, and by 0.2 with 60% more starts, which moved a mean of six sites by 0.1. Most hardly moved, and a few by 1 eV or more. Those starts moved HSE06's vertical levels by 0.4 eV, and formation energies in both HSE06 and r²SCAN by 0.2, apart from two sites in Si₃N₄. Where we compared them, HSE06's gaps of such cells lay from about 1.5 eV under measured ones (SiO₂ and AlN) to about 1 over (Nb₂O₅), so whether a level near an edge is in a real film's gap isn't settled.", "check_against_measurements": "In HSE06, eleven vertical levels in amorphous oxides were 0.9 eV from measured absorption, photoemission and detrapping energies (root mean square), which misses our bar of 0.6, though an absorption also has the attraction that these leave out. The error in a change was 1.2 eV, against 2.1 for predicting none. HSE06's thermodynamic levels in two silicate glasses failed against redox potentials in melts: under 80% of pairs were in order, and changes were worse than predicting none. A melt compensates each charge and these cells don't, and the errors follow the defect's charge, by about 1 eV for each unit.", "definitions": "A level is the Fermi level at which two relaxed charges are equal in energy, whatever barrier lies between them. A vertical level keeps the atoms of its first charge, and has no attraction between electron and hole. Each method's edges are its own highest filled and lowest empty levels of the same cell with nothing added. They can be tail states, and they and the film's own traps can lie on the miscoordinated atoms that a fast quench leaves. U is the level at which a charge gains an electron less that at which it loses one. It is given only at sites where every carrier is on or beside the defect, and the spin on the C changes in both steps with no bond between anions made or broken, so its mean needn't be the difference of the mean levels. A carrier counts as spread if under about half of it lies in a sphere of 15 atoms' volume. So small a cell can't hold a shallow, hydrogen-like state. A state with no unpaired electron is spin-restricted. Each method has its own state of each charge, which is the lowest that it found, except that one with a spread carrier has to be 0.7 eV lower to count, and one with a carrier trapped elsewhere 0.5 eV. Charges that weren't tried can be lower, as the film itself can trap further carriers. A bond is any contact within 0.45 Å of the covalent radii's sum that no third atom bridges at over 80°. Formation energies have the Fermi level at the method's own valence edge, and exchange atoms with graphite. They leave out what the glass itself gained, where undoing the defect shows a gain. If the C held all the change, its formal valence would be the charge. An atom's spin or share is that in its Voronoi cell.", "charges_tried": ["+3", "+2", "+1", "0", "−1", "−2", "−3"], "charges_left_out_as_too_large_for_the_cell": ["+4", "−4"], "site": "5 of 6", "place_angstrom": [2.67, 3.83, 3.6], "the_host_cells_atoms_by_number_of_bonds_in_r2scan": {"Al": {"4": 20, "5": 8, "6": 2}, "Mg": {"4": 2, "5": 10, "6": 3}, "O": {"2": 1, "3": 31, "4": 27, "5": 1}}, "structure_before_relaxing_made_from_the_r2scan_host": {"lattice_angstrom": [[10.273, 0.013, -0.194], [0.013, 10.474, -0.125], [-0.193, -0.126, 10.671]], "positions_angstrom": {"Al1": [0.0, 4.63, 5.77], "Al2": [-0.74, 8.29, 9.81], "Al3": [2.14, 2.19, 1.51], "Al4": [6.26, 0.18, 3.02], "Al5": [10.37, 5.87, 7.88], "Al6": [6.32, 7.61, 3.11], "Al7": [8.72, 0.2, 7.76], "Al8": [4.37, 4.16, 2.86], "Al9": [6.76, 8.3, 8.39], "Al10": [1.55, 3.83, 8.98], "Al11": [5.76, 2.62, 5.35], "Al12": [2.84, 1.79, 7.32], "Al13": [0.47, 4.34, 3.22], "Al14": [10.03, 9.59, 5.13], "Al15": [5.67, 7.75, 0.19], "Al16": [7.42, 4.69, 3.81], "Al17": [0.39, 2.0, 6.72], "Al18": [4.22, 7.07, 7.0], "Al19": [1.99, 5.23, 0.73], "Al20": [8.89, 7.08, 4.88], "Al21": [1.87, 9.85, 3.3], "Al22": [3.37, 7.09, 2.07], "Al23": [8.21, 9.26, 1.19], "Al24": [4.04, 2.25, 9.88], "Al25": [7.39, 5.6, 9.56], "Al26": [3.21, 9.49, 5.88], "Al27": [6.65, 3.67, 0.79], "Al28": [2.37, 7.4, 9.91], "Al29": [8.36, 1.2, 10.35], "Al30": [5.61, 0.79, 7.33], "Mg31": [6.28, 5.41, 6.61], "Mg32": [3.41, 10.07, 0.82], "Mg33": [1.05, 0.64, 9.88], "Mg34": [7.96, 3.09, 7.39], "Mg35": [3.9, 9.6, 8.66], "Mg36": [5.98, 0.21, 10.63], "Mg37": [9.9, 3.89, 0.16], "Mg38": [1.71, 7.2, 4.77], "Mg39": [6.58, 9.02, 5.76], "Mg40": [1.33, 8.95, 7.93], "Mg41": [2.93, 4.34, 5.94], "Mg42": [3.59, 1.8, 4.21], "Mg43": [4.37, 4.91, 9.1], "Mg44": [9.98, 1.05, 2.37], "Mg45": [0.39, 7.25, 2.09], "O46": [5.7, 1.5, 4.0], "O47": [10.15, 7.26, 3.76], "O48": [1.33, 4.84, 7.26], "O49": [9.46, 6.09, 6.3], "O50": [1.82, 7.02, 0.8], "O51": [4.99, 0.96, 9.04], "O52": [2.54, 5.44, 9.72], "O53": [7.84, 9.97, 10.31], "O54": [6.24, 9.16, 3.88], "O55": [4.87, 9.74, 6.64], "O56": [8.09, 7.31, 9.12], "O57": [8.47, 1.66, 8.68], "O58": [9.7, 8.46, 0.71], "O59": [0.56, 7.33, 8.94], "O60": [0.38, 5.21, 1.72], "O61": [7.21, 9.8, 7.57], "O62": [4.3, 3.75, 4.61], "O63": [-0.16, 4.63, 9.3], "O64": [9.19, 4.47, 3.9], "O65": [2.23, 8.13, 3.03], "O66": [3.18, 5.26, 2.06], "O67": [3.04, 1.4, 0.02], "O68": [9.75, 0.51, 6.35], "O69": [9.53, 3.25, 6.27], "O70": [-0.35, 9.75, 8.82], "O71": [7.2, 2.04, 0.5], "O72": [3.58, 2.65, 2.39], "O73": [1.2, 8.77, 5.97], "O74": [5.58, 8.85, 9.58], "O75": [4.86, 6.79, 2.92], "O76": [3.26, 3.12, 8.54], "O77": [2.59, 0.02, 7.49], "O78": [5.27, 10.39, 1.46], "O79": [1.7, 3.54, 0.2], "O80": [7.38, 6.5, 4.08], "O81": [0.81, 2.7, 2.74], "O82": [6.86, 1.73, 6.55], "O83": [6.26, 4.2, 2.49], "O84": [1.39, 5.01, 4.65], "O85": [1.92, 0.38, 2.01], "O86": [6.06, 7.38, 7.02], "O87": [0.24, 10.21, 3.8], "O88": [3.47, 7.71, 5.59], "O89": [10.11, 1.62, 0.37], "O90": [4.01, 7.94, 0.6], "O91": [4.95, 3.56, 10.54], "O92": [1.08, 2.06, 8.36], "O93": [7.18, 4.68, 8.12], "O94": [6.96, 7.98, 1.43], "O95": [2.16, 9.3, 9.86], "O96": [4.42, 1.91, 6.47], "O97": [6.82, 4.07, 5.32], "O98": [4.34, 5.33, 7.08], "O99": [3.04, -0.04, 4.55], "O100": [5.75, 6.18, 9.93], "O101": [3.27, 7.72, 8.31], "O102": [1.92, 2.39, 5.91], "O103": [8.03, 0.1, 2.45], "O104": [8.56, 8.67, 5.49], "O105": [8.01, 4.65, 0.22], "C106": [2.67, 3.83, 3.6]}}, "gap_in_hse06_ev": 5.15, "gap_in_r2scan_ev": 4.05, "levels": [{"charges": "+3/+2", "above_valence_edge_in_hse06_ev": 0.52, "below_conduction_edge_in_hse06_ev": 4.62, "above_valence_edge_in_r2scan_ev": -0.26}, {"charges": "+2/+1", "above_valence_edge_in_hse06_ev": 3.81, "below_conduction_edge_in_hse06_ev": 1.34, "above_valence_edge_in_r2scan_ev": 2.83}, {"charges": "+1/0", "above_valence_edge_in_hse06_ev": 3.57, "below_conduction_edge_in_hse06_ev": 1.58, "above_valence_edge_in_r2scan_ev": 2.54, "notes_on_hse06": ["Here neither charge is the lowest anywhere in the gap."]}, {"charges": "0/−1", "above_valence_edge_in_hse06_ev": 3.55, "below_conduction_edge_in_hse06_ev": 1.6, "above_valence_edge_in_r2scan_ev": 2.71}, {"charges": "−1/−2", "above_valence_edge_in_hse06_ev": 5.05, "below_conduction_edge_in_hse06_ev": 0.1, "above_valence_edge_in_r2scan_ev": 4.19}, {"charges": "−2/−3", "above_valence_edge_in_hse06_ev": 4.04, "below_conduction_edge_in_hse06_ev": 1.1, "above_valence_edge_in_r2scan_ev": 2.92}, {"charges": "+2/0", "above_valence_edge_in_hse06_ev": 3.69, "below_conduction_edge_in_hse06_ev": 1.46, "above_valence_edge_in_r2scan_ev": 2.68}, {"charges": "+1/−1", "above_valence_edge_in_hse06_ev": 3.56, "below_conduction_edge_in_hse06_ev": 1.59, "above_valence_edge_in_r2scan_ev": 2.62}, {"charges": "−1/−3", "above_valence_edge_in_hse06_ev": 4.54, "below_conduction_edge_in_hse06_ev": 0.6, "above_valence_edge_in_r2scan_ev": 3.56}, {"charges": "+2/−1", "above_valence_edge_in_hse06_ev": 3.64, "below_conduction_edge_in_hse06_ev": 1.5, "above_valence_edge_in_r2scan_ev": 2.69}], "vertical_levels": [{"from_charge": "+3", "to_charge": "+2", "above_valence_edge_in_hse06_ev": 3.01, "below_conduction_edge_in_hse06_ev": 2.14}, {"from_charge": "+2", "to_charge": "+1", "above_valence_edge_in_hse06_ev": 5.28, "below_conduction_edge_in_hse06_ev": -0.13, "notes_on_hse06": ["Here it lies within the conduction band."]}, {"from_charge": "+1", "to_charge": "+2", "above_valence_edge_in_hse06_ev": 2.1, "below_conduction_edge_in_hse06_ev": 3.05}, {"from_charge": "0", "to_charge": "+1", "above_valence_edge_in_hse06_ev": 0.91, "below_conduction_edge_in_hse06_ev": 4.23}, {"from_charge": "0", "to_charge": "−1", "above_valence_edge_in_hse06_ev": 5.23, "below_conduction_edge_in_hse06_ev": -0.09, "notes_on_hse06": ["Here it lies within the conduction band."]}, {"from_charge": "−1", "to_charge": "0", "above_valence_edge_in_hse06_ev": 1.89, "below_conduction_edge_in_hse06_ev": 3.26}, {"from_charge": "−1", "to_charge": "−2", "above_valence_edge_in_hse06_ev": 6.34, "below_conduction_edge_in_hse06_ev": -1.2, "notes_on_hse06": ["Here it lies within the conduction band."]}, {"from_charge": "−2", "to_charge": "−1", "above_valence_edge_in_hse06_ev": 3.66, "below_conduction_edge_in_hse06_ev": 1.49}, {"from_charge": "−3", "to_charge": "−2", "above_valence_edge_in_hse06_ev": 2.93, "below_conduction_edge_in_hse06_ev": 2.21}], "u_by_charge_in_hse06_ev": {"+2": 3.28, "+1": -0.24, "0": -0.03, "−1": 1.5, "−2": -1.0}, "gained_by_the_glass_itself_in_hse06_ev": 0.31, "gained_by_the_glass_itself_in_r2scan_ev": 0.4, "states_in_hse06": [{"charge": "+3", "unpaired_electrons": 1, "carriers": "on or beside the defect", "lowest_of_the_charges_tried_at_fermi_levels": "below 0.52 eV", "formation_energy_in_r2scan_ev": -0.22, "correction_included_in_hse06_ev": 2.22, "bonds_of_the_added_C": "O at 1.23, O at 1.25 Å", "atoms_with_most_spin": [{"atom": "C106", "spin": 0.64}, {"atom": "O72", "spin": 0.15, "from_the_added_atom_angstrom": 1.2, "bonds": "C at 1.23, Mg at 2.05 Å"}], "other_minima": [{"uncorrected_energy_over_this_in_hse06_ev": 0.18, "unpaired_electrons": 1}], "unpaired_electrons_tried_in_either_method": [1], "starts": {"HSE06": 2, "r²SCAN": 20}, "largest_force_ev_per_angstrom": 0.026, "relaxed_positions_of_atoms_that_moved_over_0.15_angstrom": {"Al1": [-0.2, 4.62, 5.74], "Al3": [1.65, 2.04, 1.29], "Al4": [6.51, 0.09, 3.05], "Al5": [10.12, 5.93, 7.88], "Al7": [8.61, 0.35, 7.68], "Al8": [4.69, 4.99, 2.71], "Al10": [1.7, 3.77, 8.94], "Al11": [6.16, 2.29, 5.5], "Al12": [3.1, 1.79, 7.14], "Al22": [3.3, 7.21, 1.98], "Al28": [2.23, 7.36, 9.72], "Al29": [8.57, 1.1, 10.49], "Al30": [5.77, 0.66, 7.49], "Mg31": [6.13, 5.28, 6.61], "Mg33": [1.07, 0.58, 9.65], "Mg34": [8.12, 3.23, 7.8], "Mg37": [9.74, 4.33, 0.12], "Mg41": [2.64, 4.47, 6.14], "Mg42": [4.1, 0.94, 3.24], "Mg43": [4.6, 4.82, 9.05], "Mg44": [9.8, 1.13, 2.57], "O46": [5.95, 1.44, 4.01], "O48": [1.12, 4.83, 7.48], "O57": [8.55, 1.67, 8.87], "O62": [3.93, 4.3, 4.33], "O63": [-1.06, 4.92, 9.17], "O66": [3.21, 5.34, 1.9], "O67": [2.92, 1.52, 0.06], "O71": [7.47, 2.04, 0.7], "O72": [3.67, 2.87, 2.68], "O78": [5.26, 10.66, 1.62], "O79": [1.4, 3.65, 0.09], "O82": [7.18, 1.52, 6.74], "O84": [1.25, 5.02, 4.73], "O85": [2.31, 0.5, 2.21], "O89": [10.38, 1.23, 0.5], "O90": [4.14, 8.16, 0.79], "O91": [4.97, 3.44, 10.66], "O92": [0.95, 2.18, 8.48], "O93": [6.7, 4.49, 8.24], "O96": [4.75, 1.9, 6.53], "O97": [6.62, 3.98, 5.24], "O98": [4.2, 5.31, 7.03], "O102": [1.97, 2.55, 6.07], "O103": [8.16, -0.04, 2.49], "O105": [7.89, 4.76, 0.32], "C106": [3.49, 3.24, 3.85]}}, {"charge": "+2", "unpaired_electrons": 0, "carriers": "on or beside the defect", "lowest_of_the_charges_tried_at_fermi_levels": "above 0.52 eV and below 3.64 eV", "formation_energy_in_r2scan_ev": -0.48, "correction_included_in_hse06_ev": 1.02, "bonds_of_the_added_C": "O at 1.27, O at 1.32, Al at 2.12 Å", "other_minima": [{"uncorrected_energy_over_this_in_hse06_ev": 0.31, "unpaired_electrons": 0}], "unpaired_electrons_tried_in_either_method": [0, 2], "starts": {"HSE06": 2, "r²SCAN": 32}, "largest_force_ev_per_angstrom": 0.021, "relaxed_positions_of_atoms_that_moved_over_0.15_angstrom": {"Al1": [-0.2, 4.68, 5.8], "Al2": [-0.87, 8.42, 9.74], "Al3": [1.64, 2.05, 1.27], "Al4": [6.4, 0.09, 3.02], "Al5": [10.09, 5.93, 7.93], "Al7": [8.57, 0.32, 7.54], "Al8": [4.73, 4.94, 2.8], "Al11": [6.14, 2.27, 5.44], "Al12": [3.1, 1.81, 7.12], "Al13": [0.66, 4.29, 3.3], "Al23": [8.3, 9.09, 1.21], "Al28": [2.2, 7.33, 9.67], "Al29": [8.6, 1.04, 10.37], "Al30": [5.77, 0.64, 7.45], "Mg31": [6.18, 5.25, 6.61], "Mg33": [1.11, 0.58, 9.6], "Mg34": [8.3, 3.34, 7.94], "Mg37": [9.81, 4.22, 0.4], "Mg40": [1.23, 8.99, 7.82], "Mg41": [2.68, 4.47, 6.03], "Mg42": [4.0, 1.14, 3.18], "Mg43": [4.6, 4.8, 9.05], "Mg44": [9.69, 1.08, 2.45], "O46": [5.85, 1.48, 3.93], "O47": [10.08, 7.44, 3.74], "O48": [1.09, 4.83, 7.49], "O49": [9.28, 6.15, 6.31], "O50": [1.97, 7.09, 0.7], "O58": [9.73, 8.32, 0.64], "O60": [0.62, 5.34, 1.86], "O62": [3.67, 4.11, 4.05], "O63": [-1.02, 4.88, 9.25], "O66": [3.47, 5.37, 1.69], "O70": [-0.42, 9.79, 8.67], "O71": [7.53, 1.99, 0.64], "O72": [3.05, 2.8, 2.44], "O75": [4.86, 6.67, 3.1], "O78": [5.22, 10.73, 1.56], "O79": [1.44, 3.67, 0.07], "O81": [0.32, 2.77, 2.41], "O82": [7.16, 1.32, 6.52], "O84": [1.24, 5.21, 4.87], "O85": [2.25, 0.44, 2.14], "O89": [10.41, 1.15, 0.35], "O90": [4.23, 8.21, 0.92], "O91": [5.02, 3.38, 10.61], "O92": [0.91, 2.19, 8.46], "O93": [6.76, 4.5, 8.25], "O96": [4.76, 1.94, 6.53], "O97": [6.63, 3.97, 5.21], "O98": [4.22, 5.29, 6.96], "O102": [1.96, 2.56, 6.03], "O103": [8.07, -0.08, 2.48], "O105": [7.93, 4.72, 0.38], "C106": [2.67, 3.65, 3.31]}}, {"charge": "+1", "unpaired_electrons": 1, "carriers": "on or beside the defect", "formation_energy_in_r2scan_ev": 2.35, "correction_included_in_hse06_ev": 0.27, "bonds_of_the_added_C": "O at 1.37, O at 1.42, Al at 2.00 Å", "atoms_with_most_spin": [{"atom": "C106", "spin": 0.68}, {"atom": "O72", "spin": 0.12, "from_the_added_atom_angstrom": 1.4, "bonds": "C at 1.37, Al at 1.90, Mg at 2.00 Å"}], "other_minima": [{"uncorrected_energy_over_this_in_hse06_ev": 0.66, "unpaired_electrons": 1}], "unpaired_electrons_tried_in_either_method": [1], "starts": {"HSE06": 2, "r²SCAN": 32}, "largest_force_ev_per_angstrom": 0.017, "relaxed_positions_of_atoms_that_moved_over_0.15_angstrom": {"Al1": [-0.15, 4.68, 5.82], "Al2": [-0.88, 8.43, 9.75], "Al3": [1.69, 2.09, 1.27], "Al5": [10.08, 5.94, 7.94], "Al7": [8.56, 0.3, 7.52], "Al8": [4.67, 4.88, 2.8], "Al9": [6.66, 8.18, 8.4], "Al11": [6.14, 2.26, 5.43], "Al12": [3.12, 1.82, 7.15], "Al13": [0.73, 4.28, 3.31], "Al23": [8.29, 9.1, 1.22], "Al28": [2.2, 7.32, 9.67], "Al29": [8.6, 1.04, 10.34], "Al30": [5.77, 0.63, 7.46], "Mg31": [6.18, 5.24, 6.61], "Mg33": [1.11, 0.58, 9.61], "Mg34": [8.34, 3.36, 7.95], "Mg37": [9.82, 4.17, 0.5], "Mg40": [1.22, 9.0, 7.82], "Mg41": [2.77, 4.4, 5.86], "Mg42": [3.94, 1.25, 3.18], "Mg43": [4.59, 4.8, 9.06], "Mg44": [9.71, 1.08, 2.41], "O47": [10.08, 7.5, 3.76], "O48": [1.05, 4.83, 7.5], "O49": [9.27, 6.14, 6.31], "O50": [1.97, 7.11, 0.69], "O53": [7.93, 9.86, 10.36], "O60": [0.63, 5.37, 1.87], "O61": [7.15, 9.71, 7.67], "O62": [3.72, 4.07, 4.07], "O63": [-1.03, 4.89, 9.26], "O66": [3.52, 5.41, 1.61], "O70": [-0.43, 9.79, 8.67], "O71": [7.53, 1.99, 0.62], "O72": [3.09, 2.83, 2.31], "O75": [4.85, 6.64, 3.11], "O78": [5.21, 10.74, 1.54], "O79": [1.44, 3.68, 0.06], "O81": [0.26, 2.81, 2.33], "O82": [7.15, 1.24, 6.47], "O84": [1.26, 5.25, 4.89], "O85": [2.22, 0.44, 2.13], "O89": [10.41, 1.15, 0.33], "O90": [4.24, 8.22, 0.93], "O91": [5.04, 3.38, 10.6], "O92": [0.88, 2.19, 8.48], "O93": [6.77, 4.49, 8.25], "O96": [4.78, 1.95, 6.56], "O97": [6.66, 3.94, 5.22], "O98": [4.22, 5.27, 6.95], "O102": [1.96, 2.56, 6.08], "O103": [8.05, -0.07, 2.48], "O105": [7.95, 4.71, 0.39], "C106": [2.6, 3.57, 3.36]}}, {"charge": "0", "unpaired_electrons": 0, "carriers": "on or beside the defect", "formation_energy_in_r2scan_ev": 4.89, "bonds_of_the_added_C": "O at 1.28, Al at 1.97, Al at 2.01 Å", "other_minima": [{"uncorrected_energy_over_this_in_hse06_ev": 0.05, "unpaired_electrons": 2}, {"uncorrected_energy_over_this_in_hse06_ev": 0.24, "unpaired_electrons": 0}], "unpaired_electrons_tried_in_either_method": [0, 2], "starts": {"HSE06": 3, "r²SCAN": 36}, "largest_force_ev_per_angstrom": 0.043, "relaxed_positions_of_atoms_that_moved_over_0.15_angstrom": {"Al1": [0.0, 4.89, 6.04], "Al2": [-0.85, 8.47, 9.88], "Al3": [1.66, 1.63, 1.28], "Al4": [6.11, 0.17, 3.0], "Al5": [10.12, 6.08, 8.11], "Al6": [6.22, 7.61, 3.23], "Al7": [8.71, 0.16, 7.55], "Al8": [4.7, 4.76, 3.04], "Al10": [1.76, 3.91, 8.94], "Al13": [0.18, 4.35, 3.45], "Al14": [10.02, 9.51, 5.0], "Al16": [7.75, 4.19, 3.76], "Al25": [7.48, 5.53, 9.44], "Al29": [8.63, 1.13, 10.25], "Mg31": [6.28, 5.47, 6.4], "Mg32": [3.55, 9.96, 0.75], "Mg33": [1.2, 0.59, 9.49], "Mg36": [6.16, 0.25, 10.56], "Mg37": [9.73, 4.37, 0.22], "Mg39": [6.51, 8.87, 5.71], "Mg41": [2.96, 4.39, 5.77], "Mg42": [3.56, 1.82, 4.41], "Mg43": [4.68, 4.82, 8.99], "Mg44": [9.37, 1.27, 2.77], "O47": [10.07, 7.73, 3.88], "O48": [1.09, 4.95, 7.6], "O49": [9.45, 6.36, 6.49], "O52": [2.71, 5.42, 9.76], "O53": [8.01, 9.91, 10.36], "O54": [5.93, 9.19, 3.86], "O59": [0.57, 7.41, 9.15], "O60": [0.41, 5.24, 1.94], "O63": [-1.05, 5.03, 9.31], "O64": [9.15, 5.26, 4.24], "O66": [3.29, 5.14, 2.0], "O67": [2.93, 1.53, 0.0], "O68": [9.8, 0.58, 6.21], "O71": [7.52, 2.03, 0.46], "O72": [2.58, 2.54, 2.8], "O75": [4.83, 6.59, 3.05], "O78": [5.29, 10.59, 1.33], "O79": [1.3, 3.81, -0.07], "O80": [7.09, 6.8, 4.51], "O81": [-1.3, 3.15, 3.21], "O84": [1.33, 5.19, 4.87], "O85": [2.08, 0.05, 1.93], "O87": [0.25, 10.4, 3.75], "O89": [10.43, 1.29, 0.21], "O90": [4.1, 7.92, 0.74], "O91": [5.04, 3.43, 10.64], "O92": [1.17, 2.19, 8.24], "O93": [6.79, 4.57, 8.09], "O103": [7.88, 0.01, 2.55], "O104": [8.52, 8.8, 5.6], "O105": [7.86, 4.78, 0.33], "C106": [1.33, 2.83, 2.81]}}, {"charge": "−1", "unpaired_electrons": 1, "carriers": "on or beside the defect", "lowest_of_the_charges_tried_at_fermi_levels": "above 3.64 eV and below 4.54 eV", "formation_energy_in_r2scan_ev": 7.6, "correction_included_in_hse06_ev": 0.09, "bonds_of_the_added_C": "O at 1.41, Al at 1.91, Al at 1.97, Mg at 2.27 Å", "atoms_with_most_spin": [{"atom": "C106", "spin": 0.66}, {"atom": "O72", "spin": 0.16, "from_the_added_atom_angstrom": 1.4, "bonds": "C at 1.41, Al at 1.84, Mg at 1.97 Å"}], "unpaired_electrons_tried_in_either_method": [1, 3], "starts": {"HSE06": 2, "r²SCAN": 35}, "largest_force_ev_per_angstrom": 0.012, "relaxed_positions_of_atoms_that_moved_over_0.15_angstrom": {"Al1": [0.08, 4.84, 6.03], "Al2": [-0.84, 8.45, 9.89], "Al3": [1.62, 1.64, 1.4], "Al4": [6.11, 0.15, 3.0], "Al5": [10.08, 6.06, 8.1], "Al8": [4.59, 4.78, 3.04], "Al10": [1.72, 3.88, 8.98], "Al13": [-0.01, 4.24, 3.28], "Al14": [9.98, 9.4, 4.99], "Al16": [7.62, 4.51, 3.73], "Al27": [6.71, 3.59, 0.92], "Al29": [8.62, 1.17, 10.29], "Mg33": [1.19, 0.59, 9.57], "Mg36": [6.14, 0.27, 10.56], "Mg37": [9.66, 4.36, 0.23], "Mg42": [3.44, 1.86, 4.33], "Mg43": [4.6, 4.83, 9.07], "Mg44": [9.42, 1.4, 2.88], "O46": [5.53, 1.48, 3.95], "O47": [10.12, 7.67, 3.89], "O48": [1.06, 4.9, 7.68], "O49": [9.41, 6.28, 6.49], "O52": [2.69, 5.42, 9.8], "O53": [8.0, 9.95, 10.36], "O54": [6.01, 9.11, 3.83], "O56": [8.09, 7.43, 9.04], "O59": [0.56, 7.4, 9.13], "O60": [0.33, 5.3, 1.9], "O63": [-1.09, 5.05, 9.35], "O64": [9.29, 5.15, 4.3], "O67": [2.91, 1.53, 0.06], "O71": [7.46, 2.05, 0.42], "O72": [2.42, 2.55, 2.79], "O75": [4.8, 6.61, 3.05], "O78": [5.29, 10.55, 1.33], "O79": [1.24, 3.82, -0.05], "O81": [-1.6, 3.32, 3.01], "O84": [1.49, 5.3, 5.05], "O85": [2.02, 0.0, 1.91], "O89": [10.42, 1.33, 0.2], "O91": [5.01, 3.44, 10.66], "O93": [6.78, 4.51, 8.14], "O100": [5.81, 6.27, 9.79], "O103": [7.88, 0.07, 2.55], "O105": [7.79, 4.82, 0.36], "C106": [1.03, 2.66, 2.99]}}, {"charge": "−2", "unpaired_electrons": 0, "carriers": "on or beside the defect", "formation_energy_in_r2scan_ev": 11.79, "correction_included_in_hse06_ev": 0.64, "bonds_of_the_added_C": "O at 1.54, Al at 1.86, Al at 1.95, Mg at 2.13 Å", "other_minima": [{"uncorrected_energy_over_this_in_hse06_ev": 0.07, "unpaired_electrons": 0}], "unpaired_electrons_tried_in_either_method": [0, 2], "starts": {"HSE06": 2, "r²SCAN": 31}, "largest_force_ev_per_angstrom": 0.035, "relaxed_positions_of_atoms_that_moved_over_0.15_angstrom": {"Al1": [0.1, 4.81, 5.97], "Al2": [-0.83, 8.43, 9.88], "Al3": [1.56, 1.71, 1.45], "Al4": [6.1, 0.15, 3.0], "Al5": [10.1, 6.02, 8.07], "Al8": [4.53, 4.77, 3.05], "Al10": [1.72, 3.87, 8.97], "Al13": [-0.1, 4.17, 3.14], "Al14": [9.98, 9.33, 5.0], "Al16": [7.58, 4.51, 3.71], "Al17": [0.42, 2.01, 6.55], "Al20": [8.85, 6.9, 4.85], "Al25": [7.45, 5.51, 9.45], "Al27": [6.75, 3.58, 0.97], "Al29": [8.61, 1.16, 10.3], "Mg33": [1.19, 0.61, 9.6], "Mg36": [6.14, 0.27, 10.56], "Mg37": [9.66, 4.32, 0.2], "Mg42": [3.34, 1.89, 4.32], "Mg43": [4.6, 4.82, 9.1], "Mg44": [9.46, 1.38, 3.02], "O46": [5.51, 1.48, 3.95], "O47": [10.13, 7.61, 3.91], "O48": [1.07, 4.88, 7.67], "O49": [9.4, 6.22, 6.46], "O52": [2.7, 5.44, 9.8], "O53": [8.0, 9.94, 10.36], "O54": [6.01, 9.11, 3.83], "O56": [8.09, 7.43, 9.03], "O59": [0.56, 7.38, 9.11], "O60": [0.28, 5.34, 1.84], "O63": [-1.09, 5.04, 9.33], "O64": [9.29, 5.1, 4.26], "O67": [2.91, 1.54, 0.07], "O71": [7.43, 2.04, 0.4], "O72": [2.43, 2.56, 2.77], "O75": [4.78, 6.62, 3.05], "O78": [5.28, 10.54, 1.33], "O79": [1.25, 3.83, -0.08], "O81": [-1.74, 3.34, 2.9], "O84": [1.54, 5.34, 5.12], "O85": [1.97, 0.02, 1.89], "O89": [10.42, 1.36, 0.16], "O91": [5.03, 3.44, 10.68], "O92": [1.16, 2.11, 8.23], "O93": [6.78, 4.49, 8.14], "O100": [5.82, 6.27, 9.79], "O102": [2.03, 2.5, 5.93], "O103": [7.87, 0.08, 2.57], "O104": [8.44, 8.58, 5.48], "O105": [7.79, 4.81, 0.34], "C106": [0.91, 2.61, 3.06]}}, {"charge": "−3", "unpaired_electrons": 1, "carriers": "on or beside the defect", "lowest_of_the_charges_tried_at_fermi_levels": "above 4.54 eV", "formation_energy_in_r2scan_ev": 14.71, "correction_included_in_hse06_ev": 1.38, "bonds_of_the_added_C": "Al at 1.90, Al at 1.95, Mg at 2.21, Mg at 2.33 Å", "atoms_with_most_spin": [{"atom": "C106", "spin": 0.74}], "unpaired_electrons_tried_in_either_method": [1], "starts": {"HSE06": 1, "r²SCAN": 33}, "largest_force_ev_per_angstrom": 0.061, "relaxed_positions_of_atoms_that_moved_over_0.15_angstrom": {"Al1": [0.12, 4.79, 5.98], "Al3": [2.22, 1.96, 1.69], "Al5": [10.13, 6.02, 8.07], "Al10": [1.74, 3.87, 9.0], "Al13": [-0.08, 4.1, 3.17], "Al14": [9.99, 9.41, 4.98], "Al16": [7.55, 4.45, 3.7], "Al20": [8.89, 6.9, 4.84], "Al25": [7.51, 5.48, 9.46], "Al27": [6.66, 3.57, 0.93], "Mg32": [3.49, 9.94, 0.77], "Mg37": [9.7, 4.14, 0.2], "Mg42": [2.97, 2.04, 4.27], "Mg43": [4.59, 4.88, 9.09], "Mg44": [9.55, 1.38, 2.55], "O46": [5.85, 1.45, 3.98], "O47": [10.13, 7.62, 3.85], "O48": [1.09, 4.85, 7.68], "O49": [9.43, 6.21, 6.46], "O52": [2.68, 5.44, 9.79], "O56": [8.12, 7.41, 9.02], "O60": [0.29, 5.25, 1.86], "O63": [-1.0, 5.07, 9.4], "O64": [9.32, 5.05, 4.27], "O67": [2.93, 1.53, 0.02], "O72": [3.75, 2.55, 2.29], "O79": [1.33, 3.78, -0.03], "O81": [-1.68, 3.3, 2.87], "O84": [1.57, 5.37, 5.15], "O85": [2.09, 0.18, 1.94], "O93": [6.86, 4.55, 8.1], "O100": [5.88, 6.26, 9.8], "O102": [1.98, 2.52, 6.05], "O105": [7.83, 4.68, 0.3], "C106": [1.16, 2.67, 3.17]}}]}